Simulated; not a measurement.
{"formula": "Bi2Te3", "space_group": "Fmm2", "property": "Seebeck coefficient against doping and temperature", "of": {"carriers": "holes"}, "method": {"name": "Boltzmann equation at a constant relaxation time, on HSE06's bands with spin–orbit coupling, as our own script fitted them to its levels and r²SCAN's", "program": "The DFT code and BoltzTraP2 26.3.1", "known_error": "In our tests on five undoped semimetals at 300 K, it had the wrong sign in two, and missed the measured coefficients by 8 to 79 μV/K, while it gave another, Fe₂VAl, a false gap of about 1 eV. In later tests with the DFT code on ScAs and WSi₂, whose bands overlap by over 1 eV, it had the right signs, and missed their small coefficients by up to 7 μV/K. In our tests on 16 doped crystals with gaps under 1 eV in r²SCAN, it missed 66 measured coefficients by 20 μV/K in the median, and nine in ten by under 70. Our checks add no k-points between the lines that a note describes, so a value can occasionally be off by several times what they show, above all where many bands cross near an edge, as in a supercell."}, "notes": ["The undoped values hang on the gap, and the coefficient above all on the assumption that electrons and holes have the same relaxation time.", "Each mass is that of one parabolic band with as many holes and the same conductivity or Seebeck coefficient. Those are of the holes alone, and count the undoped crystal's own among them.", "The values without an axis are for grains of all orientations side by side.", "While one sign of carrier conducts, the coefficient depends on how the relaxation time changes with energy, and not on its length. The second set of values has scattering in proportion to the density of states, which in doped crystals missed measurements by more, nearly always falling short, and sometimes had the wrong sign.", "Doping only moves the Fermi level in the static crystal's bands, which is crude at 10²¹ per cm³. Phonon drag and polarons are left out, and whether the crystal can be so doped or so heated isn't calculated.", "The remaining notes are on the crystal's structure and ground state.", "The ground state's two gaps alone don't show whether spin–orbit coupling has inverted the bands.", "Without spin–orbit coupling, the gap in r²SCAN+rVV10 of a compound of Pb, Bi or Po can be far wider than the real one, as it is in PbTe and Bi₂Te₃.", "With spin–orbit coupling a gap in r²SCAN+rVV10 is usually too narrow, unless the bands are inverted, so it needn't be nearer the real one than the gap without."], "caution": "Some of these results are doubtful; see the notes after them.", "values": {"net_doping_per_cm3": [1e+18, 1e+19, 1e+20, 1e+21], "seebeck_coefficient_microvolt_per_K": {"300 K": [173, 340, 170, 41], "600 K": [-70, 47, 232, 90], "900 K": [-50, -23, 182, 131]}, "seebeck_coefficient_with_scattering_by_density_of_states_microvolt_per_K": {"300 K": [-235, 227, 117, 8], "600 K": [-208, -203, 92, 37], "900 K": [-158, -162, -110, 58]}, "seebeck_coefficient_by_axis_microvolt_per_K": {"a": {"300 K": [170, 328, 156, 27], "600 K": [-86, 24, 211, 79], "900 K": [-73, -50, 152, 125]}, "b": {"300 K": [507, 366, 187, 53], "600 K": [364, 383, 268, 103], "900 K": [284, 303, 302, 142]}, "c": {"300 K": [45, 342, 180, 46], "600 K": [-129, -31, 234, 92], "900 K": [-91, -71, 145, 128]}}, "conductivity_over_relaxation_time_1e18_per_ohm_m_s": {"300 K": [0.096, 0.51, 4.7, 35], "600 K": [1.4, 1.3, 4.2, 33], "900 K": [4.0, 3.8, 4.9, 31]}, "conductivity_over_relaxation_time_by_axis_1e18_per_ohm_m_s": {"a": {"300 K": [0.15, 0.8, 7.0, 38], "600 K": [2.1, 1.9, 5.7, 36], "900 K": [5.7, 5.4, 6.3, 35]}, "b": {"300 K": [0.039, 0.31, 3.0, 31], "600 K": [0.32, 0.49, 3.0, 30], "900 K": [1.0, 1.2, 3.2, 28]}, "c": {"300 K": [0.099, 0.43, 4.0, 36], "600 K": [1.8, 1.5, 4.0, 34], "900 K": [5.2, 4.9, 5.1, 31]}}, "undoped_seebeck_coefficient_microvolt_per_K": {"300 K": -160, "600 K": -81, "900 K": -53}, "undoped_seebeck_coefficient_with_scattering_by_density_of_states_microvolt_per_K": {"300 K": -332, "600 K": -206, "900 K": -157}, "undoped_seebeck_coefficient_by_axis_microvolt_per_K": {"a": {"300 K": -157, "600 K": -96, "900 K": -75}, "b": {"300 K": 442, "600 K": 359, "900 K": 281}, "c": {"300 K": -255, "600 K": -137, "900 K": -93}}, "undoped_conductivity_over_relaxation_time_1e18_per_ohm_m_s": {"300 K": 0.1, "600 K": 1.4, "900 K": 4.0}, "undoped_conductivity_over_relaxation_time_by_axis_1e18_per_ohm_m_s": {"a": {"300 K": 0.16, "600 K": 2.1, "900 K": 5.8}, "b": {"300 K": 0.019, "600 K": 0.31, "900 K": 1.0}, "c": {"300 K": 0.13, "600 K": 1.9, "900 K": 5.3}}, "undoped_carriers_of_each_sign_per_cm3": {"300 K": 5.2e+17, "600 K": 8.7e+18, "900 K": 2.8e+19}, "fermi_level_below_the_valence_band_top_eV": {"300 K": [-0.09, -0.03, 0.04, 0.21], "600 K": [-0.14, -0.11, 0.0, 0.2], "900 K": [-0.17, -0.16, -0.06, 0.17]}, "conductivity_mass_in_electron_masses": {"300 K": [0.55, 0.55, 0.6, 0.81], "600 K": [0.66, 0.66, 0.68, 0.85], "900 K": [0.76, 0.76, 0.77, 0.9]}, "seebeck_mass_in_electron_masses": {"300 K": [1.5, 1.5, 1.6, 1.4], "600 K": [1.5, 1.5, 1.5, 1.6], "900 K": [1.6, 1.6, 1.6, 1.7]}, "highest_power_factor_over_relaxation_time_1e10_W_per_m_K2_s": {"300 K": 14, "600 K": 31, "900 K": 54}, "doping_at_that_power_factor_per_cm3": {"300 K": 1e+20, "600 K": 4e+20, "900 K": 1e+21}, "seebeck_coefficient_at_that_power_factor_microvolt_per_K": {"300 K": 146, "600 K": 150, "900 K": 131}, "gap_of_these_bands_eV": 0.17}, "structure": {"cell": {"a": 4.393, "b": 21.723, "c": 7.517}, "sites": [["Bi", "8c", 0, 0.0962, 0], ["Te", "4a", 0, 0, 0.3337], ["Te", "8c", 0, 0.1754, 0.6642]], "relaxed_in": "r²SCAN+rVV10", "starting_structure": "a calculated one from the Alexandria database"}, "ground_state": {"method": "r²SCAN+rVV10", "program": "dft", "energy_above_hull_meV_per_atom": 16, "magnetic_order": "none"}, "notes_on_the_results": {"notes": ["The bands are r²SCAN's, corrected by a fit to HSE06's own levels at 68 k-points. Near the edges the fit misses a point that is left out of it by about 6 meV, on average.", "The bands have a gap of 0.17 eV, against a gap of 0.15 eV in r²SCAN with spin–orbit coupling. HSE06 was made self-consistent on a thin k-mesh, which can widen a narrow gap by about 0.05 eV.", "Within 0.3 eV of their top, the valence bands have maxima at a point near k = (0, 0, 0.08) (2 valleys), at a point near k = (0.05, 1, 0.26) (4 valleys, in one spin–orbit branch, 0.01 eV lower), at a point near k = (0.48, 0.02, 0) (2 valleys, 0.08 eV lower) and at a point near k = (0.08, 0.97, 0.21) (4 valleys, in one spin–orbit branch, 0.26 eV lower). Here k is in the reciprocal axes of the conventional cell. Valleys with a barrier of under 15 meV between them count as one. Where the coupling parts the spins, a valley that is named for a point may lie beside it. Where two bands cross, the interpolation can make the crossing look like a valley.", "The sums count the calculated bands' states within 1.2 eV of the band edges, with BoltzTraP2's limit on the Fermi function's argument (fd._FD_XMAX) set to 60. For the second set, our script finds the mean squared velocity at each energy in bins of 0.005 meV, on up to eight randomly shifted k-meshes.", "BoltzTraP2 interpolated the bands from 1,526 k-points that symmetry leaves distinct, and misses further points near the edges by about 2 meV. The crystal's lattice planes lie up to 10.9 Å apart, so each k-point near a band edge was put on a line of 12 across the zone, at right angles to those planes. As a check, the sums were repeated with lines of half as many, and with a Fourier series that is smoother from one line to the next, and on a coarser mesh of the interpolated bands, each time with other random shifts. That changes the given tables of Seebeck coefficients and conductivities by 2% or less, with a coefficient's size taken as at least 86 μV/K and at most 500.", "The undoped crystal's own electrons and holes change the coefficient by 10 μV/K or more up to 10¹⁸ per cm³ at 300 K, up to 10²⁰ at 600 K and up to 10²⁰ at 900 K, and the second set's often at heavier doping and lower temperature too. Those values, of which some even have their sign reversed, hang on the gap, and on giving electrons and holes the same relaxation time.", "The highest power factor is sought among the dopings of 10¹⁷ to 10²¹ per cm³ that give the coefficient the carriers' own sign, and leave the Fermi level within 0.5 eV of the gap. At 900 K it is still rising at one of those limits.", "The remaining notes are on the crystal's structure and ground state.", "The crystal's relaxation moved far from the starting structure.", "The crystal's relaxation began in space group C2 with 5 atoms in the primitive cell, and ended within 0.03 Å of the higher symmetry of space group Fmm2.", "The crystal lies 16 meV per atom above another structure of this formula, a measured one (COD 9012064) in space group R-3m."]}, "run_times": {"this_property": ["r²SCAN single point, 2 runs (5 atoms): 8 s (54 k-points) and 19 s (243 k-points) on 4 vCPUs (AMD EPYC).", "r²SCAN single point with band energies (5 atoms, 147 k-points, bands at 220 k-points): 15 s on 16 vCPUs (AMD EPYC).", "r²SCAN single point with band energies (5 atoms, 147 k-points, bands at 5 k-points): 10 s on 4 vCPUs (AMD EPYC).", "r²SCAN+SOC single point with band energies, 9 runs (5 atoms, 147 k-points): from 11 s (bands at 5 k-points) to 27 s (bands at 138 k-points) on 16 vCPUs, summing to 2.9 min.", "Gaussian-process model of a hybrid's correction to the bands, 4 runs: 2 to 4 s each on 4 vCPUs, summing to 11 s.", "HSE06+SOC single point with band energies, 3 runs (5 atoms, 30 k-points, light settings): from 83 s to 2.1 min (both of those: bands at 17 k-points) on 16 vCPUs (AMD EPYC), summing to 5.1 min.", "r²SCAN+SOC single point with band energies, 6 runs (5 atoms, 147 k-points, bands at 166 k-points): 66 s to 1.9 min each on 16 vCPUs (Intel Xeon), summing to 8.5 min.", "BoltzTraP2, band interpolation and Boltzmann transport, 2 runs (5 atoms, 12 bands, 1,526 irreducible k-points): 2.3 min each on 16 vCPUs (AMD EPYC).", "BoltzTraP2, band interpolation and Boltzmann transport, 2 runs (5 atoms, 12 bands): 73 s (1,526 irreducible k-points) and 96 s (1,184 irreducible k-points) on 4 vCPUs (AMD EPYC).", "BoltzTraP2, band interpolation and search for valleys (5 atoms, 12 bands, 536 irreducible k-points): 28 s on 4 vCPUs (AMD EPYC).", "Together these used 6.0 vCPU-hours."]}}